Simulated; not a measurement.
{"formula": "YB6", "space_group": "Pm-3m", "property": "relaxed structure and ground state", "method": {"name": "PBEsol", "program": "dft", "in_general": "The crystal is relaxed with density functional theory in a plane-wave PAW code, using PBEsol, a GGA functional, with spin. DFT starts from a learned potential's guess (PET-MAD or PET-OMat) where that lies near the starting structure, and from the starting structure too where the guess goes far. A few collinear magnetic orders are tried wherever a moment survives, and the relaxation keeps the starting symmetry unless such an order lowers it. All this is at 0 K, for perfectly ordered crystals, without zero-point energy, spin–orbit coupling, a Hubbard U or long-range dispersion forces."}, "structure": {"cell": {"a": 4.075}, "sites": [["Y", "1a", 0, 0, 0], ["B", "6f", 0.1988, 0.5, 0.5]], "relaxed_in": "PBEsol", "starting_structure": "a calculated one from the Materials Project", "before_relaxation": {"space_group": "Pm-3m", "cell": {"a": 4.09}, "sites": [["Y", "1a", 0, 0, 0], ["B", "6f", 0.1989, 0.5, 0.5]]}}, "values": {"volume_Å3_per_atom": 9.67, "density_g_per_cm3": 3.77, "formation_energy_eV_per_atom": -0.402, "band_gap_eV": 0.0, "magnetic_order": "none"}, "notes_on_the_results": {"notes": ["Relaxed YB₆: space group Pm-3m, 7 atoms in the primitive cell, 9.67 Å³ per atom, 3.77 g/cm³", "Neighbours: Y has 24 B at 2.99 Å. B has 5 B (1 at 1.62 and 4 at 1.74 Å) and 4 Y at 2.99 Å.", "Formation energy: −0.402 eV per atom, from hcp Y (space group P6_3/mmc) and α-rhombohedral B (space group R-3m).", "Magnetism: no moments survive from a start with parallel spins.", "Band gap (PBEsol): none, so it is a metal. The density of states at the Fermi level, averaged over about 0.1 eV, is 0.12 per eV per atom."]}, "run_times": {"this_calculation": ["PBEsol single point, 4 runs (7 atoms): from 1 s (500 k-points, light settings) to 2 s (500 k-points, spin-polarised, light settings) on 4 vCPUs (AMD EPYC), summing to 7 s.", "PBEsol relaxation (7 atoms, 9×9×9 k-mesh, 4 steps): 3 s on 4 vCPUs (AMD EPYC).", "PBEsol single point with band energies (7 atoms, 686 k-points, bands at 140 k-points): 3 s on 4 vCPUs (AMD EPYC).", "Together these used 52 vCPU-seconds."]}}